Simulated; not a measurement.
{"formula": "Li3MnV(PO4)2F2", "space_group": "P-1", "property": "refractive index and optical absorption", "method": {"name": "r²SCAN+U by independent particles, moved to HSE06's gap, without excitons, local fields, phonons or spin–orbit coupling", "program": "dft", "known_error": "We have no test on magnets, and in our tests on 54 other crystals with direct gaps over 1.2 eV, it missed the refractive index measured below the gap by 3% on average."}, "notes": ["The onsets share the error of HSE06's gap. In our tests on 44 magnetic insulators of 3d metals, HSE06 missed the measured gap, mostly an edge of absorption, by 0.7 eV on average, and was usually too wide.", "The remaining notes are on the crystal's structure and ground state.", "In our tests on oxides, the gap in r²SCAN with a U missed measured ones by 0.5 eV on average, and was about as often too wide as too narrow.", "r²SCAN+U can choose the wrong magnetic order, or give one to a crystal that really has none."], "caution": "Some of these results are doubtful; see the notes after them.", "values": {"refractive_index_at_long_wavelengths": 1.68, "electronic_permittivity": 2.81, "refractive_index_at_589_nm": 1.72, "refractive_index_at_589_nm_by_polarisation": {"at 12° from c": 1.62, "at 43° from b": 1.7, "at 47° from a": 1.83}, "birefringence_at_long_wavelengths": 0.141, "birefringence_at_589_nm": 0.214, "abbe_number": 10, "onset_of_direct_absorption_at_1_per_μm_eV": 2.75, "onset_above_band_gap_eV": 0.0, "onset_of_direct_absorption_at_10_per_μm_eV": 3.02, "direct_absorption_at_589_nm_per_μm": 0, "efficiency_of_an_ideal_solar_cell_0.5_μm_thick_by_direct_absorption_percent": 6.4}, "structure": {"cell": {"a": 5.201, "b": 5.344, "c": 7.325, "alpha": 107.56, "beta": 107.47, "gamma": 96.55}, "sites": [["Li", "1a", 0, 0, 0], ["Li", "2i", 0.2467, 0.4088, 0.3534], ["Mn", "1d", 0.5, 0, 0], ["V", "1f", 0.5, 0, 0.5], ["P", "2i", 0.155, 0.3596, 0.739], ["O", "2i", 0.1422, 0.7607, 0.4254], ["O", "2i", 0.1546, 0.6571, 0.8357], ["O", "2i", 0.2169, 0.2167, 0.8919], ["O", "2i", 0.3641, 0.3324, 0.6218], ["F", "2i", 0.3434, 0.085, 0.2439]], "relaxed_in": "r²SCAN+U (U = 1.7 eV on Mn and 1 eV on V)", "starting_structure": "a calculated one from the Alexandria database"}, "ground_state": {"method": "r²SCAN+U", "program": "dft", "energy_above_hull_meV_per_atom": 36, "magnetic_order": "antiferromagnetic"}, "notes_on_the_results": {"notes": ["Every transition is moved up by 1.42 eV, which makes the least direct gap 2.75 eV, as in HSE06. That is also its band gap.", "The transition across r²SCAN+U's least direct gap is weak: its Kane energy 2|p|²/m is 0.10 eV, as a mean over polarisations. No transition at that point up to 3.0 eV higher has a mean Kane energy of 1 eV.", "Some polarisation reaches 1 per μm at 2.75 eV, but from 3.72 to 4.29 eV none does, and only at 5.42 eV do they all. The first polarisation lies at 46° from a and the last at 21° from c, 88° apart. In between, the strongest absorption falls back to 0.00 per μm, at 3.90 eV.", "Up to 10 eV, the mean ε₂, smoothed by 0.1 eV, has peaks of 0.73 at 2.9 eV, 0.59 at 5.4 eV, 0.95 at 6.4 eV and 1.3 at 8.1 eV.", "Sunlight (AM1.5G) offers 3.5 mA/cm² above the band gap of 2.75 eV, of which a film 500 nm thick on a mirror, with no reflection at its front, absorbs 2.8. With only the radiative loss of a perfect absorber with that gap, a film's efficiency would be 6.4%. That is as uncertain as the absorption near the edge.", "The shift exceeds the gap that it corrects, so the strength of the absorption near the edge is uncertain. Where that absorption is strong, the index is uncertain too, even at long wavelengths. In a magnet one shift for all transitions is crude, and those within an ion's own shell, which colour many such crystals, are missing.", "A weaker band lies below the main absorption, and the onset at 1 per μm may be either's."]}, "run_times": {"this_property": ["HSE06 single point with band energies (34 atoms, 24 k-points, bands at 7 k-points, spin-polarised): 91 s on 16 vCPUs (Intel Xeon).", "r²SCAN+U single point with independent-particle optics (34 atoms, 120 k-points, 60-point k-mesh for the optics, 215 bands, k·p interpolation between the k-points, spin-polarised): 2.6 min on 16 vCPUs (Intel Xeon).", "r²SCAN+U single point with independent-particle optics (34 atoms, 120 k-points, 1 k-point for the optics, 62 empty bands, spin-polarised): 99 s on 16 vCPUs (Intel Xeon).", "Together these used 93 vCPU-minutes."]}}